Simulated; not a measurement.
{"formula": "CsPbPS4", "space_group": "Pnma", "property": "orbital make-up of the electronic states", "method": {"name": "r²SCAN+rVV10, with Löwdin's projections of the states", "program": "our DFT code", "known_error": "In our tests on 61 crystals, our DFT code and VASP agreed within 0.05 eV on a centre and 1 point on a share nine times in ten, but another choice of orbitals often changes a share by 10 to 60% of itself, and typically moves a centre by 0.1 eV, or by 0.3 for an early metal's d and 0.7 for a metal's p."}, "notes": ["Our DFT code projects the states on free atoms' orbitals, made orthogonal by Löwdin's method, and our own script averages over energy, so counts and shares are approximate.", "A shell's centre is the mean energy of the middle 80% of its filled states, over all its element's atoms, and its marks are the means around their 10% and 90% points. Its count includes its share of the bonds, so a formally empty shell has one too.", "Energies are from the valence-band top, and states are counted down to −17 eV. A shell may have gaps between its marks, so its centre is a mean and needn't be a level. Weight in a distant band can pull a mark far out, and the centre too.", "The shares of the highest filled and the lowest empty state are means over any states that are degenerate with them. Those within 0.3 eV can differ, since a flatter band nearby can outweigh that state.", "The rest of the states lies in shells that aren't named, such as most elements' outer s, or in no orbital, as between the atoms. Most metals' empty p shells aren't projected on, so their neighbours' counts and shares take in part of that weight.", "The empty d shell of Cs isn't projected on, so the other atoms' shares take in part of that weight.", "These states are calculated without spin–orbit coupling, which would split Cs 5p and Pb 6p.", "The remaining notes are on the crystal's structure and ground state.", "The gap in r²SCAN+rVV10 is typically 20 to 30% too narrow, by our tests.", "With spin–orbit coupling a gap in r²SCAN+rVV10 is usually too narrow, so it needn't be nearer the real one than the gap without."], "values": {"filled_shells": {"Cs 5p": {"electrons_per_atom": 6.0, "centre_eV": -7.49, "lower_mark_eV": -7.7, "upper_mark_eV": -7.0}, "Pb 6s": {"electrons_per_atom": 2.0, "centre_eV": -6.45, "lower_mark_eV": -8.5, "upper_mark_eV": -0.9}, "Pb 6p": {"electrons_per_atom": 1.4, "centre_eV": null, "lower_mark_eV": null, "upper_mark_eV": -1.3}, "P 3p": {"electrons_per_atom": 2.8, "centre_eV": null, "lower_mark_eV": null, "upper_mark_eV": -4.2}, "S 3p": {"electrons_per_atom": 4.7, "centre_eV": -1.98, "lower_mark_eV": -5.7, "upper_mark_eV": -0.3}}, "shares_within_0.3_eV_of_the_valence_band_top_percent": {"S 3p": 91, "Pb 6s": 6, "Pb 6p": 1, "the rest": 3}, "shares_within_0.3_eV_of_the_conduction_band_bottom_percent": {"Pb 6p": 40, "S 3p": 27, "P 3p": 5, "the rest": 28}, "shares_of_the_highest_filled_state_percent": {"S 3p": 99, "the rest": 1}, "shares_of_the_lowest_empty_state_percent": {"Pb 6p": 42, "S 3p": 27, "P 3p": 2, "the rest": 29}}, "structure": {"cell": {"a": 17.941, "b": 6.77, "c": 6.357}, "sites": [["Cs", "4c", 0.2066, 0.25, 0.0453], ["Pb", "4c", 0.484, 0.25, 0.7907], ["P", "4c", 0.4057, 0.25, 0.2815], ["S", "4c", 0.0181, 0.25, 0.1544], ["S", "4c", 0.3439, 0.25, 0.5492], ["S", "8d", 0.1169, 0.5055, 0.6028]], "relaxed_in": "r²SCAN+rVV10", "starting_structure": "a measured one from the Crystallography Open Database"}, "ground_state": {"method": "r²SCAN+rVV10", "program": "our DFT code", "energy_above_hull_meV_per_atom": 0, "magnetic_order": "none"}, "notes_on_the_results": {"notes": ["Part of Pb 6p lies far down, among the s bands, which pull its lower mark down to −12.1 eV, and can pull its centre too, which comes out at −3.46 eV, so neither is given as a value.", "Part of P 3p lies far down, among the s bands, which pull its lower mark down to −12.6 eV, and can pull its centre too, which comes out at −7.51 eV, so neither is given as a value.", "The highest energy at which Cs 5p holds most of the states is −7.28 eV, with no empty range between that and the next filled states."]}, "run_times": {"this_property": ["Our DFT code, r²SCAN+rVV10 single point with density of states (28 atoms, 48 k-points, 288-point k-mesh for the density of states): 78 s on 16 vCPUs (AMD EPYC)."]}}